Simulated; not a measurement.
{"formula": "CsLi2ScI6", "space_group": "R-3", "property": "Bader charges", "method": {"name": "r²SCAN+rVV10, with Bader's analysis of the density", "program": "our DFT code", "known_error": "In our tests on over 100 crystals, our DFT code's and VASP's mean charges of an element differed by 0.01 e in the median, and by about 0.3 e at most, in perchlorates, where our DFT code's match a calculation with all the electrons."}, "notes": ["A Bader charge is not an oxidation state: in a salt it's usually smaller, and in an alloy it also counts how the atoms share the space.", "Our own script averages the atoms' charges, and gives any maximum of the density on a bond between two like atoms of a non-metal or metalloid to those atoms.", "The values leave out spin–orbit coupling.", "The remaining notes are on the crystal's structure and ground state.", "The gap of a halide in r²SCAN+rVV10 is typically 25 to 35% too narrow, by our tests.", "With spin–orbit coupling a gap in r²SCAN+rVV10 is usually too narrow, so it needn't be nearer the real one than the gap without."], "structure": {"cell": {"a": 7.321, "c": 27.101}, "sites": [["Cs", "3a", 0, 0, 0], ["Li", "6c", 0, 0, 0.1669], ["Sc", "3b", 0, 0, 0.5], ["I", "18f", 0.0067, 0.3264, 0.4387]], "relaxed_in": "r²SCAN+rVV10", "starting_structure": "a calculated one from the Alexandria database"}, "values": {"mean_charges_e": {"Cs": 0.85, "Li": 0.91, "Sc": 1.83, "I": -0.75}, "mean_basin_volumes_Å3": {"Cs": 40.1, "Li": 4.2, "Sc": 11.3, "I": 50.5}}, "ground_state": {"method": "r²SCAN+rVV10", "program": "our DFT code", "energy_above_hull_meV_per_atom": 41, "magnetic_order": "none"}, "notes_on_the_results": {"notes": ["The basins leave out 14% of the cell, where the density is under 0.001 electrons per bohr³."]}, "run_times": {"this_property": ["Our DFT code, r²SCAN+rVV10 single point with Bader charges (10 atoms, 100 k-points): 72 s on 4 vCPUs (Intel Xeon)."]}}